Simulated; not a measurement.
{"formula": "SiTe", "space_group": "Cmc2_1", "property": "piezoelectric response", "method": {"name": "r²SCAN+rVV10, from the Berry phases and stresses of strained cells, the Born charges and the vibrations at Γ, at 0 K, with the response to a field in r²SCAN", "program": "dft", "known_error": "In our tests of r²SCAN on three crystals like wurtzite, d₃₃ was 2 to 20% from the measured one, and a soft crystal's coefficients, or those whose electrons' and atoms' parts largely cancel, can be much further off."}, "notes": ["The coefficients are the independent ones of one domain, in Voigt's notation, with x along a and y in the plane of a and b. e is for a held strain, and d for a free crystal.", "The values leave out spin–orbit coupling.", "The remaining notes are on the crystal's structure and ground state.", "Without spin–orbit coupling, a narrow gap in r²SCAN+rVV10 of a compound of Sb, Te, Hg or Tl can be too wide as well as too narrow."], "values": {"largest_longitudinal_e_C_per_m2": 0.4, "largest_longitudinal_d_pC_per_N": 8.4, "largest_shear_d_pC_per_N": 21.8, "size_of_hydrostatic_d_pC_per_N": 9.1, "largest_longitudinal_g_mV_m_per_N": 63.1, "largest_thickness_coupling_k2_percent": 1.2, "largest_shear_thickness_coupling_k2_percent": 3.5, "largest_clamped_film_e31f_C_per_m2": 0.29, "largest_harvesting_figure_GPa": 0.9, "e_C_per_m2": {"e15": -0.2, "e24": 0.13, "e31": 0.05, "e32": -0.19, "e33": -0.4}, "d_pC_per_N": {"d15": -21.8, "d24": 13.3, "d31": 2.0, "d32": -7.6, "d33": -3.5}, "elastic_constants_GPa": {"C11": 113, "C12": 21.0, "C13": 5.0, "C22": 27.2, "C23": 6.4, "C33": 102, "C44": 9.8, "C55": 9.3, "C66": 25.4}}, "structure": {"cell": {"a": 3.839, "b": 14.692, "c": 4.066}, "sites": [["Si", "4a", 0, 0.0414, 0], ["Te", "4a", 0, 0.3496, 0.3936]], "relaxed_in": "r²SCAN+rVV10", "starting_structure": "a calculated one from the Alexandria database"}, "ground_state": {"method": "r²SCAN+rVV10", "program": "dft", "energy_above_hull_meV_per_atom": 58, "magnetic_order": "none"}, "notes_on_the_results": {"notes": ["The longitudinal e is largest in size along c, at −0.40 C/m². Of that, −0.15 comes from the electrons with the atoms held, and −0.25 from the atoms' shifts, to which the vibration at 69 cm⁻¹ (52% Si and 48% Te, by kinetic energy) gives −0.17.", "A plate's most nearly longitudinal thickness vibration has a coupling k² of up to 1.2%, with the plate's normal along (x, y, z) = (0.59, 0.00, 0.81). Along it, the static permittivity with the cell held is 15.1, and the stiffness against stretching is 67 GPa. A shear thickness vibration's k² is up to 3.5%, with the normal along a. Its motion is along (x, y, z) = (0.00, 0.00, 1.00), with an e of 0.20 C/m² in size and a stiffness at zero field of 9.3 GPa. The static permittivity along that normal is 13.7.", "In a film that its substrate holds in the plane, the transverse coefficient e₃₁,f, which is the charge on its faces for a stretch in the plane, is up to 0.29 C/m² in size, with the film's normal along (x, y, z) = (0.00, 0.94, 0.34). With that normal, e₃₁,f is −0.29 C/m² for a stretch along (x, y, z) = (0.00, −0.34, 0.94), against +0.04 for one across that. Of the −0.29, 0.00 comes from the electrons with the atoms held, and −0.29 from the atoms' shifts, to which the vibration at 58 cm⁻¹ (99% Te, by kinetic energy) gives −0.23. The harvesting figure e₃₁,f²/ε is up to 0.9 GPa, with the normal along (x, y, z) = (0.00, 0.95, 0.32), where the film's relative permittivity is 10.1.", "In size, the largest longitudinal d is 8.4 pC/N, along (x, y, z) = (0.77, 0.00, 0.64). The largest voltage coefficient g of a plate with electrodes on its faces, which is d over the free crystal's permittivity, both along its normal, is 63.1 mV m/N, along (x, y, z) = (0.79, 0.00, 0.62). The largest shear coefficient of any cut is 21.8 pC/N in size, with the field along a, and the shear in a plane that contains the field. The hydrostatic coefficient, which is the polarisation that an equal pressure on all sides gives, is 9.1 pC/N in size. For a field along the polar axis, in whichever sense gives the larger result, the least of the three principal strain coefficients is −2.0 pC/N."]}, "run_times": {"this_property": ["r²SCAN+rVV10 finite-difference Γ-point phonons with their ground state (4 atoms, 336 k-points): 23 s on 16 vCPUs (AMD EPYC).", "r²SCAN DFPT permittivity and Born charges with their ground state (4 atoms, 336 k-points, further k-points of its own for the field's response): 66 s on 4 vCPUs (Intel Xeon 6975P-C).", "r²SCAN+rVV10 single point with Berry-phase polarisation (4 atoms, 1,584 k-points): 63 s on 4 vCPUs (AMD EPYC).", "r²SCAN+rVV10 single point with Berry-phase polarisation, 6 runs (4 atoms, 1,584 k-points): 27 to 34 s each on 16 vCPUs (AMD EPYC), summing to 3.0 min.", "Together these used 62 vCPU-minutes."]}}